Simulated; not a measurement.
{"material": "amorphous La₅₄Al₄₆ oxide", "nominal_atomic_percent": {"Al": 18.4, "La": 21.6, "O": 60.0}, "how_its_cells_were_made": "The learned potential PET-MAD-S 1.6 cooled 6 melts of about 100 atoms (starting temperature 3500 to 3700 K) at 77 to 82 K/ps, with its pressure corrected to DFT's, to 45% of their starting temperature, and then to 300 K in a few ps. VASP, in r²SCAN+rVV10 without spin, then relaxed each glass's atoms and volume at 0 K. Springs kept the hot anions from pairing. So fast a quench leaves more disorder than a real glass has, and the composition may really crystallise or unmix.", "cell": "Number 4 of 6. One cell's values scatter about the glass's.", "atoms_in_the_cell": {"Al": 19, "La": 21, "O": 60}, "structure": {"method": "A learned potential's quench, last relaxed in r²SCAN+rVV10 by our DFT code.", "cubic_cell_side_angstrom": 11.35, "positions_angstrom": {"Al": [[7.09, 2.13, 10.18], [11.03, 4.55, 1.9], [1.25, 2.77, 0.28], [8.98, 3.21, 3.99], [8.78, 8.45, 10.58], [9.41, 0.15, 4.96], [1.16, 9.79, 9.04], [11.33, 0.15, 7.3], [10.99, 8.76, 4.46], [6.87, 10.68, 11.21], [6.25, 7.05, 7.0], [2.03, 5.75, 1.0], [10.15, 2.55, 9.41], [6.63, 3.56, 1.88], [6.88, 1.24, 4.21], [4.46, 6.76, 4.61], [2.75, 7.46, 10.06], [5.12, 6.69, 9.35], [2.85, 9.2, 3.85]], "La": [[10.94, 3.22, 6.39], [11.34, 5.8, 9.52], [0.7, 6.08, 4.84], [0.65, 1.05, 3.31], [3.33, 0.79, 9.55], [3.28, 1.01, 5.81], [10.2, 11.32, 10.86], [4.27, 4.02, 10.98], [5.52, 7.55, 1.23], [8.17, 5.39, 11.04], [4.24, 0.61, 1.87], [8.06, 6.23, 3.94], [6.56, 3.81, 6.59], [3.47, 3.95, 3.64], [3.95, 9.19, 7.52], [3.06, 4.62, 7.32], [9.12, 8.63, 7.36], [8.8, 9.54, 2.26], [6.0, 9.65, 4.59], [7.13, 0.27, 7.84], [0.96, 9.16, 1.27]], "O": [[10.88, 10.16, 8.58], [4.31, 8.08, 10.43], [9.6, 11.18, 6.65], [10.01, 7.73, 3.42], [3.39, 5.97, 9.34], [1.9, 8.24, 8.74], [3.26, 2.87, 8.88], [5.71, 10.01, 1.02], [6.02, 0.7, 10.41], [2.88, 1.69, 3.57], [2.61, 10.36, 2.55], [1.61, 7.14, 11.34], [7.91, 9.87, 9.9], [2.97, 6.02, 5.14], [3.72, 5.62, 1.37], [4.71, 11.31, 7.68], [10.97, 1.7, 8.11], [7.14, 9.73, 6.56], [1.28, 8.43, 3.91], [5.91, 7.99, 8.43], [5.6, 5.48, 4.35], [8.23, 11.25, 0.82], [5.85, 5.78, 10.63], [4.13, 8.04, 3.4], [0.74, 5.16, 7.36], [7.17, 5.22, 1.91], [9.88, 1.78, 4.41], [9.35, 7.25, 9.41], [1.77, 4.42, 11.2], [8.71, 1.59, 9.75], [11.32, 2.16, 10.65], [4.27, 3.19, 5.81], [5.06, 7.77, 5.92], [2.79, 1.87, 0.29], [1.3, 3.78, 4.98], [7.07, 1.6, 5.9], [10.87, 8.01, 6.02], [7.04, 3.21, 0.18], [9.8, 4.19, 9.01], [1.04, 5.6, 2.43], [4.97, 3.02, 1.9], [1.89, 10.97, 7.92], [5.44, 5.62, 7.73], [10.16, 9.01, 0.17], [8.71, 4.07, 5.48], [10.49, 10.38, 4.15], [0.5, 2.97, 1.86], [1.59, 10.33, 10.64], [7.94, 11.18, 4.02], [7.8, 6.83, 6.3], [11.16, 11.09, 1.6], [3.47, 9.98, 5.31], [5.33, 0.54, 3.93], [7.05, 8.2, 3.19], [7.44, 2.66, 3.24], [7.77, 7.7, 0.43], [0.8, 0.89, 5.84], [6.52, 2.75, 8.65], [9.85, 4.48, 3.18], [10.39, 5.17, 0.39]]}}, "density": {"method": "The volume that VASP's r²SCAN+rVV10 gave after the learned potential's quench.", "known_error": "It was 4% from the measured density (root mean square) in 45 oxide glasses and dense films.", "g_per_cm3": 4.99}, "thermal_conductivity": {"method": "Calculated by the harmonic theory of Allen and Feldman, in r²SCAN+rVV10 without spin, by our plane-wave PAW DFT code. That relaxed the cell's atoms again at its volume, to 0.003 eV/Å, and found its force constants by perturbation theory, at 500 eV and Γ. They were interpolated to 4×4×4 wavevectors, with the long-ranged forces of the Born charges. A mode's diffusivity sums its couplings to the others by the heat flux, and we gave that sum's delta function a Gaussian's standard deviation of 1.1 meV, which is four spacings of the lower half of the modes. The modes have Bose–Einstein statistics, and the structure is frozen at every temperature. Anharmonicity, the long free paths of sound waves, any electrons' heat and a film's interfaces are left out.", "known_error": "It usually reads low, and it failed its check on films. For about 55 bulk oxide glasses at room temperature, it gave a median 0.8 of the measured value, and 0.65 to 1.1 for eight in ten. About a quarter of those were measured as diffusivities, which we multiplied by our own heat capacities. For 19 oxide and nitride films the median was 0.8 too, but that range was 0.5 to 1.6, and it predicted the changes between one laboratory's films no better than assuming none. In–Zn and In–Ga–Zn oxides read 0.45 to 0.75, and no oxide of Hf or Zr could be checked. Other temperatures are nearly unchecked, and the cold values can be much lower still, as Si₃N₄'s was at 100 K.", "at_300_k_w_per_m_k": 0.759, "along_x_y_and_z_at_300_k_w_per_m_k": [0.754, 0.754, 0.77], "by_temperature_w_per_m_k": {"100 K": 0.384, "150 K": 0.534, "200 K": 0.638, "250 K": 0.71, "300 K": 0.759, "400 K": 0.821, "500 K": 0.855, "600 K": 0.876}}, "dielectric_response": {"method": "Perturbation theory in r²SCAN+rVV10 by our DFT code, on a shifted 2×2×2 mesh, with the ions' part from the harmonic modes at Γ. One soft mode can dominate that part in a cell.", "known_error": "These weren't themselves checked against measurements. In 356 oxide cells both constants were a median 2% above those of a method in VASP, whose static constant erred by about 25% against measured oxides. That one was 1.6 to 1.8 times too high for five of nine films with much La or Zr, and only 0.4 to 0.6 of the four highest measured constants, those of Nb₂O₅, SrTa₂O₆, LaLuO₃ and a bismuth borate.", "electronic_dielectric_constant": 3.57, "static_dielectric_constant": 17.3, "mean_born_charges_e": {"Al": 2.62, "La": 3.97, "O": -2.22}}, "run_times": ["r²SCAN+rVV10 relaxation, perturbation theory with a field and Allen–Feldman sums in our DFT code (100 atoms): 597 s on 16 vCPUs (AMD EPYC)."]}